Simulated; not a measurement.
{"formula": "CsSnI2Br", "space_group": "P4/mmm", "property": "electric field gradients and quadrupole couplings", "method": {"name": "r²SCAN+rVV10", "program": "dft", "known_error": "In our tests on 74 crystals, 83 quadrupole couplings of various elements lay typically 10% from the measured ones, and within 25% four times in five, though small ones can be far off."}, "notes": ["The gradients are for atoms at rest. Vzz is the tensor's principal value of largest size. A coupling is the size of eQVzz/h, for the isotope's tabulated quadrupole moment Q (Stone, IAEA, INDC(NDS)-0833, 2021).", "Spin–orbit coupling is left out, which can move the gradients at and beside Sn and I. In our tests it moved some heavy elements' by next to nothing, and Bi's in Bi₂Se₃ by over half.", "The remaining notes are on the crystal's structure and ground state.", "With spin–orbit coupling a gap in r²SCAN+rVV10 is usually too narrow, so it needn't be nearer the real one than the gap without."], "caution": "The crystal's structure or ground state is in some doubt; see the notes after the results.", "values": {"sites": {"Cs": {"Vzz_1e21_V_per_m2": -0.4, "asymmetry": 0.0, "isotope": "133Cs", "quadrupole_coupling_size_MHz": 0.033, "highest_NQR_line_MHz": 0.007}, "Sn": {"Vzz_1e21_V_per_m2": 1.23, "asymmetry": 0.0}, "I": {"Vzz_1e21_V_per_m2": 36.4, "asymmetry": 0.05, "isotope": "127I", "quadrupole_coupling_size_MHz": 606, "highest_NQR_line_MHz": 182}, "Br": {"Vzz_1e21_V_per_m2": 25.6, "asymmetry": 0.0, "Vzz_axis": "along c (towards a neighbouring Sn)", "isotope": "79Br", "quadrupole_coupling_size_MHz": 191, "highest_NQR_line_MHz": 95.5}}}, "structure": {"cell": {"a": 6.177, "c": 5.751}, "sites": [["Cs", "1a", 0, 0, 0], ["Sn", "1d", 0.5, 0.5, 0.5], ["I", "2e", 0, 0.5, 0.5], ["Br", "1c", 0.5, 0.5, 0]], "relaxed_in": "r²SCAN+rVV10", "starting_structure": "a calculated one, made by putting other elements into a structure from the Materials Project or the Crystallography Open Database and relaxing it with the learned potential PET-OMat"}, "ground_state": {"method": "r²SCAN+rVV10", "program": "dft", "energy_above_hull_meV_per_atom": 25, "magnetic_order": "none"}, "notes_on_the_results": {"notes": ["By Löwdin's projections, Br's p orbital along the axis of Vzz holds 1.61 electrons, and the two across it 1.91 each on average. These counts move charge from anions to cations, so they compare only between sites with like neighbours, and to about 0.03 electron. In our tests such counts followed large changes of a gradient, but not always those of about 10%.", "The remaining notes are on the crystal's structure and ground state.", "The crystal's relaxation began in space group Cm with 5 atoms in the primitive cell, and ended within 0.03 Å of the higher symmetry of space group P4/mmm.", "In r²SCAN+rVV10, a gap as narrow as this crystal's is often half the real one, or less."]}, "run_times": {"this_property": ["r²SCAN+rVV10 single point with electric field gradients (5 atoms, 180 k-points): 30 s on 4 vCPUs (Intel Xeon).", "r²SCAN+rVV10 single point (5 atoms, 180 k-points): 48 s on 4 vCPUs (Intel Xeon).", "Together these used 5.2 vCPU-minutes."]}}